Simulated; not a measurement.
{"material": "amorphous Nb₀.₆Al₀.₄O₂.₁ on GaN", "family": "amorphous insulators on GaN and silicon carbide", "design": {"channel": "GaN", "host": "Nb", "guest": "Al", "share": 0.4, "nitrogen": 0}, "what": "one periodic stack of amorphous Nb₀.₆Al₀.₄O₂.₁ and GaN(0001), with two interfaces", "formula": "Al14Ga120Nb22H18N120O85", "method": "Quenched from the melt with the learned potential PET-MAD, and partly relaxed in r²SCAN with the channel's inner planes held. The barriers use this stack's line-up, HSE06 edges for the channel, and dielectric-dependent PBE0 edges for the vibrating glass. The channel is two mirrored halves, whose backs are capped with hydrogen and face each other across a gap.", "check_against_measurements": {"summary": "Barriers for holes were compared with 18 photoemission values from three groups, mostly of simple oxides on GaN. A change of insulator within one group's values was 0.63 eV off, against 1.03 eV for predicting no change, but among the metal oxides alone it was hardly better than predicting no change. Barriers for electrons failed the same check (1.6 eV off, no better than no change), and oxynitrides, the interface's own dipole and the other properties are unchecked.", "properties": {"barrier for holes": {"bar": "missed, with an error in a change of 0.63 eV, where 0.5 was allowed and predicting no change gives 1.03", "least_change_taken_as_resolved": "0.65 eV"}}, "failed": {"barrier for electrons": "an error in a change of 1.63 eV, against a bar of 0.50 and 1.60 for predicting no change"}}, "known_limit": "Against 12 measured cases on GaN and SiC, ten of this method's conduction edges were within about 0.8 eV, as often high as low. MgO's was about 3 eV too low, and that of an oxide of Al and Ti 1.5 eV too high. So a change in the barrier for electrons between insulators was no better than predicting none.", "caveats": ["By our own rule, a cell is partly crystallised if its cations' strongest Bragg peak is over half a perfect crystal's. Glassy ones have 0.15 to 0.4 of it, and some lie between.", "The hybrid's gaps of these glasses can miss those of real films by about 2 eV either way. Silica's is 9.9 eV against a measured 8.9 (Afanas'ev and Stesmans, 2000), and MgO's barriers on GaN are 2.3 eV for holes and 0.1 for electrons, against a measured 1.2 and 2.8 (Supardan and colleagues, 2019)."], "quench_ps": 13.8, "partly_crystallised": false, "strongest_bragg_peak_of_the_cations": 0.24, "barriers_ev": {"electrons": 1.203, "holes": 1.261}, "r2scan_gap_at_one_k_point_ev": 2.35, "largest_force_left_ev_angstrom": 0.253, "structure_from_learned_potential": {"lattice_angstrom": [[9.567, 5.524, 0.0], [-9.567, 5.524, 0.0], [0.0, 0.0, 49.151]], "sites_fractional": [["Ga", 0.9985, 0.4987, 0.5709], ["Ga", 0.1623, 0.8333, 0.572], ["Ga", 0.9976, 0.9987, 0.5689], ["Ga", 0.1661, 0.33, 0.5737], ["Ga", 0.3329, 0.6681, 0.5696], ["Ga", 0.3324, 0.1603, 0.5733], ["Ga", 0.4995, 0.5002, 0.5725], ["Ga", 0.664, 0.8307, 0.5688], ["Ga", 0.5032, 0.999, 0.5684], ["Ga", 0.6685, 0.3282, 0.5691], ["Ga", 0.8318, 0.6638, 0.5697], ["Ga", 0.8351, 0.1633, 0.5707], ["N", 0.1642, 0.6671, 0.5579], ["N", 0.3316, 0.9949, 0.5579], ["N", 0.169, 0.1651, 0.5586], ["N", 0.3321, 0.4986, 0.5589], ["N", 0.4991, 0.8311, 0.5562], ["N", 0.499, 0.3311, 0.5597], ["N", 0.665, 0.6636, 0.5577], ["N", 0.8313, 0.9976, 0.5563], ["N", 0.6699, 0.1644, 0.5563], ["N", 0.8326, 0.4977, 0.5568], ["N", 0.9983, 0.8308, 0.5575], ["N", 0.0009, 0.3324, 0.5588], ["Ga", 0.1661, 0.6671, 0.5183], ["Ga", 0.3324, 0.9993, 0.5183], ["Ga", 0.1678, 0.1673, 0.5187], ["Ga", 0.3329, 0.4993, 0.5188], ["Ga", 0.4997, 0.833, 0.5172], ["Ga", 0.4993, 0.3328, 0.519], ["Ga", 0.6661, 0.6658, 0.518], ["Ga", 0.833, 0.0001, 0.5174], ["Ga", 0.6677, 0.1665, 0.5173], ["Ga", 0.8337, 0.4997, 0.5177], ["Ga", 0.0002, 0.8328, 0.5179], ["Ga", 0.0005, 0.3333, 0.5188], ["N", 0.0, 0.5, 0.505], ["N", 0.1667, 0.8333, 0.505], ["N", 0.0, 0.0, 0.505], ["N", 0.1667, 0.3333, 0.505], ["N", 0.3333, 0.6667, 0.505], ["N", 0.3333, 0.1667, 0.505], ["N", 0.5, 0.5, 0.505], ["N", 0.6667, 0.8333, 0.505], ["N", 0.5, 0.0, 0.505], ["N", 0.6667, 0.3333, 0.505], ["N", 0.8333, 0.6667, 0.505], ["N", 0.8333, 0.1667, 0.505], ["Ga", 0.0, 0.5, 0.4652], ["Ga", 0.1667, 0.8333, 0.4652], ["Ga", 0.0, 0.0, 0.4652], ["Ga", 0.1667, 0.3333, 0.4652], ["Ga", 0.3333, 0.6667, 0.4652], ["Ga", 0.3333, 0.1667, 0.4652], ["Ga", 0.5, 0.5, 0.4652], ["Ga", 0.6667, 0.8333, 0.4652], ["Ga", 0.5, 0.0, 0.4652], ["Ga", 0.6667, 0.3333, 0.4652], ["Ga", 0.8333, 0.6667, 0.4652], ["Ga", 0.8333, 0.1667, 0.4652], ["N", 0.1667, 0.6667, 0.4521], ["N", 0.3333, 1.0, 0.4521], ["N", 0.1667, 0.1667, 0.4521], ["N", 0.3333, 0.5, 0.4521], ["N", 0.5, 0.8333, 0.4521], ["N", 0.5, 0.3333, 0.4521], ["N", 0.6667, 0.6667, 0.4521], ["N", 0.8333, 1.0, 0.4521], ["N", 0.6667, 0.1667, 0.4521], ["N", 0.8333, 0.5, 0.4521], ["N", 0.0, 0.8333, 0.4521], ["N", 1.0, 0.3333, 0.4521], ["Ga", 0.1667, 0.6667, 0.4123], ["Ga", 0.3333, 1.0, 0.4123], ["Ga", 0.1667, 0.1667, 0.4123], ["Ga", 0.3333, 0.5, 0.4123], ["Ga", 0.5, 0.8333, 0.4123], ["Ga", 0.5, 0.3333, 0.4123], ["Ga", 0.6667, 0.6667, 0.4123], ["Ga", 0.8333, 1.0, 0.4123], ["Ga", 0.6667, 0.1667, 0.4123], ["Ga", 0.8333, 0.5, 0.4123], ["Ga", 0.0, 0.8333, 0.4123], ["Ga", 1.0, 0.3333, 0.4123], ["N", 0.0, 0.5, 0.3993], ["N", 0.1667, 0.8333, 0.3993], ["N", 0.0, 0.0, 0.3993], ["N", 0.1667, 0.3333, 0.3993], ["N", 0.3333, 0.6667, 0.3993], ["N", 0.3333, 0.1667, 0.3993], ["N", 0.5, 0.5, 0.3993], ["N", 0.6667, 0.8333, 0.3993], ["N", 0.5, 0.0, 0.3993], ["N", 0.6667, 0.3333, 0.3993], ["N", 0.8333, 0.6667, 0.3993], ["N", 0.8333, 0.1667, 0.3993], ["Ga", 0.0, 0.5, 0.3595], ["Ga", 0.1667, 0.8333, 0.3595], ["Ga", 0.0, 0.0, 0.3595], ["Ga", 0.1667, 0.3333, 0.3595], ["Ga", 0.3333, 0.6667, 0.3595], ["Ga", 0.3333, 0.1667, 0.3595], ["Ga", 0.5, 0.5, 0.3595], ["Ga", 0.6667, 0.8333, 0.3595], ["Ga", 0.5, 0.0, 0.3595], ["Ga", 0.6667, 0.3333, 0.3595], ["Ga", 0.8333, 0.6667, 0.3595], ["Ga", 0.8333, 0.1667, 0.3595], ["N", 0.1667, 0.6667, 0.3465], ["N", 0.3333, 1.0, 0.3465], ["N", 0.1667, 0.1667, 0.3465], ["N", 0.3333, 0.5, 0.3465], ["N", 0.5, 0.8333, 0.3465], ["N", 0.5, 0.3333, 0.3465], ["N", 0.6667, 0.6667, 0.3465], ["N", 0.8333, 1.0, 0.3465], ["N", 0.6667, 0.1667, 0.3465], ["N", 0.8333, 0.5, 0.3465], ["N", 0.0, 0.8333, 0.3465], ["N", 1.0, 0.3333, 0.3465], ["H", 0.3333, 1.0, 0.3257], ["H", 0.1667, 0.1667, 0.3257], ["H", 0.3333, 0.5, 0.3257], ["H", 0.5, 0.8333, 0.3257], ["H", 0.6667, 0.6667, 0.3257], ["H", 0.6667, 0.1667, 0.3257], ["H", 0.8333, 0.5, 0.3257], ["H", 0.0, 0.8333, 0.3257], ["H", 1.0, 0.3333, 0.3257], ["Ga", 0.0031, 0.505, 0.0005], ["Ga", 0.1688, 0.8366, 0.0016], ["Ga", 0.0027, 0.0072, 0.9972], ["Ga", 0.1722, 0.3377, 0.0006], ["Ga", 0.3357, 0.6716, 0.0002], ["Ga", 0.3373, 0.1715, 0.0009], ["Ga", 0.5037, 0.5084, 0.9999], ["Ga", 0.6692, 0.8377, 0.0013], ["Ga", 0.503, 0.0055, 0.9998], ["Ga", 0.6686, 0.3358, 0.0008], ["Ga", 0.8339, 0.6705, 0.001], ["Ga", 0.8391, 0.175, 0.0012], ["N", 0.169, 0.6695, 0.0139], ["N", 0.3343, 0.004, 0.0136], ["N", 0.1694, 0.1698, 0.0129], ["N", 0.3363, 0.5054, 0.0134], ["N", 0.5017, 0.8378, 0.0128], ["N", 0.5041, 0.3405, 0.013], ["N", 0.6694, 0.6713, 0.0141], ["N", 0.8369, 0.0059, 0.0125], ["N", 0.6713, 0.1722, 0.0137], ["N", 0.8351, 0.5029, 0.0131], ["N", 0.0008, 0.839, 0.012], ["N", 0.0082, 0.3414, 0.0138], ["Ga", 0.1671, 0.6665, 0.0531], ["Ga", 0.3337, 0.0007, 0.0529], ["Ga", 0.1666, 0.1666, 0.0525], ["Ga", 0.3337, 0.5006, 0.0528], ["Ga", 0.5, 0.8339, 0.0527], ["Ga", 0.5007, 0.3346, 0.0527], ["Ga", 0.6667, 0.6668, 0.0532], ["Ga", 0.8346, 0.001, 0.0524], ["Ga", 0.6673, 0.1673, 0.053], ["Ga", 0.8336, 0.5002, 0.0528], ["Ga", 0.0001, 0.8347, 0.0523], ["Ga", 0.0016, 0.3347, 0.053], ["N", 0.0, 0.5, 0.0659], ["N", 0.1667, 0.8333, 0.0659], ["N", 0.0, 0.0, 0.0659], ["N", 0.1667, 0.3333, 0.0659], ["N", 0.3333, 0.6667, 0.0659], ["N", 0.3333, 0.1667, 0.0659], ["N", 0.5, 0.5, 0.0659], ["N", 0.6667, 0.8333, 0.0659], ["N", 0.5, 0.0, 0.0659], ["N", 0.6667, 0.3333, 0.0659], ["N", 0.8333, 0.6667, 0.0659], ["N", 0.8333, 0.1667, 0.0659], ["Ga", 0.0, 0.5, 0.1057], ["Ga", 0.1667, 0.8333, 0.1057], ["Ga", 0.0, 0.0, 0.1057], ["Ga", 0.1667, 0.3333, 0.1057], ["Ga", 0.3333, 0.6667, 0.1057], ["Ga", 0.3333, 0.1667, 0.1057], ["Ga", 0.5, 0.5, 0.1057], ["Ga", 0.6667, 0.8333, 0.1057], ["Ga", 0.5, 0.0, 0.1057], ["Ga", 0.6667, 0.3333, 0.1057], ["Ga", 0.8333, 0.6667, 0.1057], ["Ga", 0.8333, 0.1667, 0.1057], ["N", 0.1667, 0.6667, 0.1187], ["N", 0.3333, 1.0, 0.1187], ["N", 0.1667, 0.1667, 0.1187], ["N", 0.3333, 0.5, 0.1187], ["N", 0.5, 0.8333, 0.1187], ["N", 0.5, 0.3333, 0.1187], ["N", 0.6667, 0.6667, 0.1187], ["N", 0.8333, 1.0, 0.1187], ["N", 0.6667, 0.1667, 0.1187], ["N", 0.8333, 0.5, 0.1187], ["N", 0.0, 0.8333, 0.1187], ["N", 1.0, 0.3333, 0.1187], ["Ga", 0.1667, 0.6667, 0.1585], ["Ga", 0.3333, 1.0, 0.1585], ["Ga", 0.1667, 0.1667, 0.1585], ["Ga", 0.3333, 0.5, 0.1585], ["Ga", 0.5, 0.8333, 0.1585], ["Ga", 0.5, 0.3333, 0.1585], ["Ga", 0.6667, 0.6667, 0.1585], ["Ga", 0.8333, 1.0, 0.1585], ["Ga", 0.6667, 0.1667, 0.1585], ["Ga", 0.8333, 0.5, 0.1585], ["Ga", 0.0, 0.8333, 0.1585], ["Ga", 1.0, 0.3333, 0.1585], ["N", 0.0, 0.5, 0.1715], ["N", 0.1667, 0.8333, 0.1715], ["N", 0.0, 0.0, 0.1715], ["N", 0.1667, 0.3333, 0.1715], ["N", 0.3333, 0.6667, 0.1715], ["N", 0.3333, 0.1667, 0.1715], ["N", 0.5, 0.5, 0.1715], ["N", 0.6667, 0.8333, 0.1715], ["N", 0.5, 0.0, 0.1715], ["N", 0.6667, 0.3333, 0.1715], ["N", 0.8333, 0.6667, 0.1715], ["N", 0.8333, 0.1667, 0.1715], ["Ga", 0.0, 0.5, 0.2114], ["Ga", 0.1667, 0.8333, 0.2114], ["Ga", 0.0, 0.0, 0.2114], ["Ga", 0.1667, 0.3333, 0.2114], ["Ga", 0.3333, 0.6667, 0.2114], ["Ga", 0.3333, 0.1667, 0.2114], ["Ga", 0.5, 0.5, 0.2114], ["Ga", 0.6667, 0.8333, 0.2114], ["Ga", 0.5, 0.0, 0.2114], ["Ga", 0.6667, 0.3333, 0.2114], ["Ga", 0.8333, 0.6667, 0.2114], ["Ga", 0.8333, 0.1667, 0.2114], ["N", 0.1667, 0.6667, 0.2244], ["N", 0.3333, 1.0, 0.2244], ["N", 0.1667, 0.1667, 0.2244], ["N", 0.3333, 0.5, 0.2244], ["N", 0.5, 0.8333, 0.2244], ["N", 0.5, 0.3333, 0.2244], ["N", 0.6667, 0.6667, 0.2244], ["N", 0.8333, 1.0, 0.2244], ["N", 0.6667, 0.1667, 0.2244], ["N", 0.8333, 0.5, 0.2244], ["N", 0.0, 0.8333, 0.2244], ["N", 1.0, 0.3333, 0.2244], ["H", 0.3333, 1.0, 0.2451], ["H", 0.1667, 0.1667, 0.2451], ["H", 0.3333, 0.5, 0.2451], ["H", 0.5, 0.8333, 0.2451], ["H", 0.6667, 0.6667, 0.2451], ["H", 0.6667, 0.1667, 0.2451], ["H", 0.8333, 0.5, 0.2451], ["H", 0.0, 0.8333, 0.2451], ["H", 1.0, 0.3333, 0.2451], ["O", 0.7124, 0.3158, 0.6056], ["O", 0.1368, 0.0967, 0.6485], ["O", 0.1696, 0.5064, 0.9256], ["O", 0.644, 0.4542, 0.6485], ["O", 0.8514, 0.3685, 0.9195], ["O", 0.4157, 0.1907, 0.6963], ["Al", 0.7048, 0.1658, 0.6272], ["O", 0.3591, 0.6156, 0.8703], ["O", 0.4719, 0.144, 0.9144], ["O", 0.027, 0.0411, 0.9611], ["Al", 0.9843, 0.0283, 0.9262], ["O", 0.7785, 0.8599, 0.7895], ["Nb", 0.8974, 0.8039, 0.8033], ["O", 0.9496, 0.7689, 0.7699], ["O", 0.512, 0.644, 0.9163], ["Nb", 0.7572, 0.3554, 0.743], ["Al", 0.168, 0.6809, 0.6214], ["O", 0.3427, 0.3711, 0.6554], ["Al", 0.9738, 0.6947, 0.887], ["Nb", 0.465, 0.7979, 0.8539], ["Nb", 0.8072, 0.4939, 0.9398], ["O", 0.0946, 0.8415, 0.6684], ["O", 0.3871, 0.0386, 0.8175], ["O", 0.4909, 0.6874, 0.6524], ["O", 0.3486, 0.3918, 0.9209], ["O", 0.5328, 0.0212, 0.6058], ["O", 0.5548, 0.1613, 0.6476], ["O", 0.8304, 0.3185, 0.6487], ["O", 0.115, 0.7562, 0.7255], ["Nb", 0.4757, 0.2045, 0.7948], ["O", 0.9931, 0.5175, 0.9623], ["O", 0.8333, 0.707, 0.8763], ["O", 0.1376, 0.8229, 0.6113], ["O", 0.9987, 0.0245, 0.8837], ["O", 0.3697, 0.8874, 0.6451], ["O", 0.1894, 0.4873, 0.8111], ["Nb", 0.6704, 0.6978, 0.9386], ["Al", 0.0412, 0.6898, 0.7577], ["Al", 0.186, 0.131, 0.8832], ["O", 0.8263, 0.1305, 0.6081], ["O", 0.6779, 0.8217, 0.9641], ["O", 0.3313, 0.1211, 0.6094], ["Al", 0.4113, 0.0458, 0.6265], ["O", 0.3183, 0.6577, 0.9621], ["Nb", 0.2731, 0.6563, 0.7998], ["O", 0.7008, 0.5368, 0.9187], ["O", 0.8562, 0.6839, 0.7059], ["O", 0.9276, 0.581, 0.6573], ["Nb", 0.5784, 0.7464, 0.7777], ["Nb", 0.5653, 0.1945, 0.6865], ["O", 0.1707, 0.5944, 0.6513], ["Al", 0.6093, 0.5246, 0.8252], ["O", 0.912, 0.511, 0.7546], ["Nb", 0.5078, 0.5182, 0.6478], ["O", 0.5046, 0.5179, 0.61], ["O", 0.8619, 0.8806, 0.6494], ["Al", 0.2567, 0.2392, 0.9432], ["O", 0.4415, 0.9419, 0.8682], ["Al", 0.3752, 0.9982, 0.8956], ["O", 0.1742, 0.1085, 0.9187], ["O", 0.7929, 0.6348, 0.8204], ["Nb", 0.0158, 0.4348, 0.6645], ["Nb", 0.6686, 0.6, 0.7193], ["O", 0.8765, 0.9103, 0.8372], ["Al", 0.3411, 0.5204, 0.9444], ["Nb", 0.4998, 0.8355, 0.6332], ["Nb", 0.2342, 0.9081, 0.8397], ["O", 0.3452, 0.2101, 0.7774], ["Nb", 0.6974, 0.0287, 0.7303], ["O", 0.8205, 0.2244, 0.738], ["O", 0.0709, 0.3041, 0.6651], ["O", 0.7844, 0.9566, 0.7142], ["O", 0.0185, 0.5122, 0.6986], ["O", 0.2769, 0.7607, 0.8341], ["O", 0.3875, 0.6687, 0.7695], ["O", 0.5708, 0.047, 0.7052], ["O", 0.3327, 0.7147, 0.606], ["O", 0.8022, 0.6434, 0.9634], ["O", 0.6729, 0.9927, 0.6456], ["Al", 0.8039, 0.9667, 0.6234], ["O", 0.1115, 0.7736, 0.8668], ["O", 0.5486, 0.5233, 0.86], ["O", 0.2026, 0.3492, 0.9624], ["O", 0.5092, 0.0373, 0.9644], ["O", 0.1533, 0.7042, 0.7831], ["O", 0.6222, 0.7004, 0.7431], ["O", 0.8175, 0.6312, 0.6071], ["O", 0.9934, 0.6476, 0.9192], ["O", 0.8803, 0.2305, 0.9656], ["O", 0.648, 0.835, 0.6063], ["O", 0.6604, 0.3365, 0.9613], ["O", 0.6136, 0.9317, 0.7623], ["O", 0.6436, 0.8536, 0.8699], ["Nb", 0.8269, 0.8704, 0.8717], ["Nb", 0.9859, 0.3354, 0.9366], ["O", 0.2718, 0.0411, 0.8717], ["O", 0.5599, 0.5508, 0.6892], ["O", 0.0938, 0.9007, 0.8191], ["O", 0.1724, 0.8074, 0.9647], ["O", 0.8266, 0.8583, 0.9192], ["Nb", 0.0186, 0.6921, 0.6934], ["Al", 0.1733, 0.2696, 0.642], ["Al", 0.5028, 0.171, 0.9484], ["O", 0.628, 0.2409, 0.7697], ["O", 0.0079, 0.5331, 0.6081], ["O", 0.4988, 0.5444, 0.9633], ["O", 0.5548, 0.3515, 0.8193], ["O", 0.365, 0.1985, 0.9631], ["O", 0.9546, 0.9668, 0.6052], ["Nb", 0.4037, 0.4813, 0.8835], ["O", 0.6407, 0.4566, 0.7412], ["O", 0.4987, 0.7901, 0.8172], ["O", 0.9787, 0.1868, 0.9193], ["O", 0.5547, 0.5983, 0.8], ["Nb", 0.8038, 0.4874, 0.6286], ["Nb", 0.0355, 0.9182, 0.6384], ["Nb", 0.183, 0.6958, 0.9388], ["O", 0.2699, 0.3051, 0.8715], ["O", 0.7191, 0.3495, 0.7042], ["O", 0.2872, 0.8341, 0.9144], ["O", 0.1615, 0.3175, 0.6097]]}, "structure_after_r2scan": {"lattice_angstrom": [[9.567, 5.524, 0.0], [-9.567, 5.524, 0.0], [0.0, 0.0, 49.151]], "sites_fractional": [["Ga", 0.9996, 0.4997, 0.5708], ["Ga", 0.1635, 0.8353, 0.5721], ["Ga", 0.9982, 0.9992, 0.5693], ["Ga", 0.1672, 0.3313, 0.5733], ["Ga", 0.3334, 0.6709, 0.5701], ["Ga", 0.3337, 0.1631, 0.5728], ["Ga", 0.5, 0.5019, 0.5727], ["Ga", 0.6654, 0.8325, 0.569], ["Ga", 0.5034, 0.0008, 0.5683], ["Ga", 0.6691, 0.3302, 0.5688], ["Ga", 0.8329, 0.6647, 0.5694], ["Ga", 0.8354, 0.1644, 0.5704], ["N", 0.1656, 0.6692, 0.558], ["N", 0.3322, 0.9966, 0.5579], ["N", 0.1689, 0.1658, 0.5585], ["N", 0.3332, 0.5017, 0.5592], ["N", 0.5, 0.8326, 0.5566], ["N", 0.5001, 0.3339, 0.5594], ["N", 0.6658, 0.6654, 0.5579], ["N", 0.8321, 0.9985, 0.5564], ["N", 0.6701, 0.1656, 0.5562], ["N", 0.8341, 0.4989, 0.5567], ["N", 0.9994, 0.8321, 0.5575], ["N", 0.0018, 0.3334, 0.5586], ["Ga", 0.1664, 0.6675, 0.5183], ["Ga", 0.3323, 0.9994, 0.5183], ["Ga", 0.1676, 0.1672, 0.5187], ["Ga", 0.3331, 0.4999, 0.5189], ["Ga", 0.4998, 0.833, 0.5174], ["Ga", 0.4994, 0.3334, 0.5188], ["Ga", 0.6662, 0.666, 0.5181], ["Ga", 0.8332, 0.0001, 0.5174], ["Ga", 0.6677, 0.1667, 0.5172], ["Ga", 0.834, 0.4999, 0.5176], ["Ga", 0.0004, 0.8332, 0.5179], ["Ga", 0.0007, 0.3335, 0.5187], ["N", 0.0, 0.5, 0.505], ["N", 0.1667, 0.8333, 0.505], ["N", 0.0, 0.0, 0.505], ["N", 0.1667, 0.3333, 0.505], ["N", 0.3333, 0.6667, 0.505], ["N", 0.3333, 0.1667, 0.505], ["N", 0.5, 0.5, 0.505], ["N", 0.6667, 0.8333, 0.505], ["N", 0.5, 0.0, 0.505], ["N", 0.6667, 0.3333, 0.505], ["N", 0.8333, 0.6667, 0.505], ["N", 0.8333, 0.1667, 0.505], ["Ga", 0.0, 0.5, 0.4652], ["Ga", 0.1667, 0.8333, 0.4652], ["Ga", 0.0, 0.0, 0.4652], ["Ga", 0.1667, 0.3333, 0.4652], ["Ga", 0.3333, 0.6667, 0.4652], ["Ga", 0.3333, 0.1667, 0.4652], ["Ga", 0.5, 0.5, 0.4652], ["Ga", 0.6667, 0.8333, 0.4652], ["Ga", 0.5, 0.0, 0.4652], ["Ga", 0.6667, 0.3333, 0.4652], ["Ga", 0.8333, 0.6667, 0.4652], ["Ga", 0.8333, 0.1667, 0.4652], ["N", 0.1667, 0.6667, 0.4521], ["N", 0.3333, 1.0, 0.4521], ["N", 0.1667, 0.1667, 0.4521], ["N", 0.3333, 0.5, 0.4521], ["N", 0.5, 0.8333, 0.4521], ["N", 0.5, 0.3333, 0.4521], ["N", 0.6667, 0.6667, 0.4521], ["N", 0.8333, 1.0, 0.4521], ["N", 0.6667, 0.1667, 0.4521], ["N", 0.8333, 0.5, 0.4521], ["N", 0.0, 0.8333, 0.4521], ["N", 1.0, 0.3333, 0.4521], ["Ga", 0.1667, 0.6667, 0.4123], ["Ga", 0.3333, 1.0, 0.4123], ["Ga", 0.1667, 0.1667, 0.4123], ["Ga", 0.3333, 0.5, 0.4123], ["Ga", 0.5, 0.8333, 0.4123], ["Ga", 0.5, 0.3333, 0.4123], ["Ga", 0.6667, 0.6667, 0.4123], ["Ga", 0.8333, 1.0, 0.4123], ["Ga", 0.6667, 0.1667, 0.4123], ["Ga", 0.8333, 0.5, 0.4123], ["Ga", 0.0, 0.8333, 0.4123], ["Ga", 1.0, 0.3333, 0.4123], ["N", 0.0, 0.5, 0.3993], ["N", 0.1667, 0.8333, 0.3993], ["N", 0.0, 0.0, 0.3993], ["N", 0.1667, 0.3333, 0.3993], ["N", 0.3333, 0.6667, 0.3993], ["N", 0.3333, 0.1667, 0.3993], ["N", 0.5, 0.5, 0.3993], ["N", 0.6667, 0.8333, 0.3993], ["N", 0.5, 0.0, 0.3993], ["N", 0.6667, 0.3333, 0.3993], ["N", 0.8333, 0.6667, 0.3993], ["N", 0.8333, 0.1667, 0.3993], ["Ga", 0.0, 0.5, 0.3595], ["Ga", 0.1667, 0.8333, 0.3595], ["Ga", 0.0, 0.0, 0.3595], ["Ga", 0.1667, 0.3333, 0.3595], ["Ga", 0.3333, 0.6667, 0.3595], ["Ga", 0.3333, 0.1667, 0.3595], ["Ga", 0.5, 0.5, 0.3595], ["Ga", 0.6667, 0.8333, 0.3595], ["Ga", 0.5, 0.0, 0.3595], ["Ga", 0.6667, 0.3333, 0.3595], ["Ga", 0.8333, 0.6667, 0.3595], ["Ga", 0.8333, 0.1667, 0.3595], ["N", 0.1667, 0.6667, 0.3465], ["N", 0.3333, 1.0, 0.3465], ["N", 0.1667, 0.1667, 0.3465], ["N", 0.3333, 0.5, 0.3465], ["N", 0.5, 0.8333, 0.3465], ["N", 0.5, 0.3333, 0.3465], ["N", 0.6667, 0.6667, 0.3465], ["N", 0.8333, 1.0, 0.3465], ["N", 0.6667, 0.1667, 0.3465], ["N", 0.8333, 0.5, 0.3465], ["N", 0.0, 0.8333, 0.3465], ["N", 1.0, 0.3333, 0.3465], ["H", 0.3333, 1.0, 0.3257], ["H", 0.1667, 0.1667, 0.3257], ["H", 0.3333, 0.5, 0.3257], ["H", 0.5, 0.8333, 0.3257], ["H", 0.6667, 0.6667, 0.3257], ["H", 0.6667, 0.1667, 0.3257], ["H", 0.8333, 0.5, 0.3257], ["H", 0.0, 0.8333, 0.3257], ["H", 1.0, 0.3333, 0.3257], ["Ga", 0.9997, 0.5024, 0.0005], ["Ga", 0.1666, 0.8339, 0.0012], ["Ga", 0.0026, 0.0076, 0.997], ["Ga", 0.1688, 0.3364, 0.0009], ["Ga", 0.3324, 0.6685, 0.9999], ["Ga", 0.3344, 0.1685, 0.0008], ["Ga", 0.5005, 0.505, 0.0003], ["Ga", 0.6664, 0.8349, 0.0012], ["Ga", 0.4999, 0.0029, 0.9994], ["Ga", 0.6643, 0.3319, 0.0005], ["Ga", 0.8303, 0.6675, 0.0007], ["Ga", 0.8361, 0.1727, 0.0013], ["N", 0.1662, 0.667, 0.0138], ["N", 0.3314, 0.0012, 0.0135], ["N", 0.1675, 0.1687, 0.013], ["N", 0.3338, 0.5035, 0.0136], ["N", 0.499, 0.8354, 0.0125], ["N", 0.5009, 0.3372, 0.013], ["N", 0.6668, 0.6689, 0.0142], ["N", 0.8355, 0.0035, 0.0121], ["N", 0.6682, 0.1693, 0.0136], ["N", 0.8314, 0.5001, 0.0129], ["N", 0.9985, 0.8374, 0.0114], ["N", 0.0046, 0.3391, 0.0138], ["Ga", 0.1668, 0.6663, 0.0531], ["Ga", 0.3333, 0.0002, 0.0529], ["Ga", 0.1665, 0.1665, 0.0526], ["Ga", 0.3334, 0.5006, 0.0529], ["Ga", 0.4995, 0.8336, 0.0525], ["Ga", 0.5002, 0.3341, 0.0528], ["Ga", 0.6664, 0.6666, 0.0532], ["Ga", 0.8344, 0.0006, 0.0523], ["Ga", 0.6667, 0.1669, 0.0529], ["Ga", 0.833, 0.4997, 0.0528], ["Ga", 0.9998, 0.8346, 0.0521], ["Ga", 0.0012, 0.3346, 0.0531], ["N", 0.0, 0.5, 0.0659], ["N", 0.1667, 0.8333, 0.0659], ["N", 0.0, 0.0, 0.0659], ["N", 0.1667, 0.3333, 0.0659], ["N", 0.3333, 0.6667, 0.0659], ["N", 0.3333, 0.1667, 0.0659], ["N", 0.5, 0.5, 0.0659], ["N", 0.6667, 0.8333, 0.0659], ["N", 0.5, 0.0, 0.0659], ["N", 0.6667, 0.3333, 0.0659], ["N", 0.8333, 0.6667, 0.0659], ["N", 0.8333, 0.1667, 0.0659], ["Ga", 0.0, 0.5, 0.1057], ["Ga", 0.1667, 0.8333, 0.1057], ["Ga", 0.0, 0.0, 0.1057], ["Ga", 0.1667, 0.3333, 0.1057], ["Ga", 0.3333, 0.6667, 0.1057], ["Ga", 0.3333, 0.1667, 0.1057], ["Ga", 0.5, 0.5, 0.1057], ["Ga", 0.6667, 0.8333, 0.1057], ["Ga", 0.5, 0.0, 0.1057], ["Ga", 0.6667, 0.3333, 0.1057], ["Ga", 0.8333, 0.6667, 0.1057], ["Ga", 0.8333, 0.1667, 0.1057], ["N", 0.1667, 0.6667, 0.1187], ["N", 0.3333, 1.0, 0.1187], ["N", 0.1667, 0.1667, 0.1187], ["N", 0.3333, 0.5, 0.1187], ["N", 0.5, 0.8333, 0.1187], ["N", 0.5, 0.3333, 0.1187], ["N", 0.6667, 0.6667, 0.1187], ["N", 0.8333, 1.0, 0.1187], ["N", 0.6667, 0.1667, 0.1187], ["N", 0.8333, 0.5, 0.1187], ["N", 0.0, 0.8333, 0.1187], ["N", 1.0, 0.3333, 0.1187], ["Ga", 0.1667, 0.6667, 0.1585], ["Ga", 0.3333, 1.0, 0.1585], ["Ga", 0.1667, 0.1667, 0.1585], ["Ga", 0.3333, 0.5, 0.1585], ["Ga", 0.5, 0.8333, 0.1585], ["Ga", 0.5, 0.3333, 0.1585], ["Ga", 0.6667, 0.6667, 0.1585], ["Ga", 0.8333, 1.0, 0.1585], ["Ga", 0.6667, 0.1667, 0.1585], ["Ga", 0.8333, 0.5, 0.1585], ["Ga", 0.0, 0.8333, 0.1585], ["Ga", 1.0, 0.3333, 0.1585], ["N", 0.0, 0.5, 0.1715], ["N", 0.1667, 0.8333, 0.1715], ["N", 0.0, 0.0, 0.1715], ["N", 0.1667, 0.3333, 0.1715], ["N", 0.3333, 0.6667, 0.1715], ["N", 0.3333, 0.1667, 0.1715], ["N", 0.5, 0.5, 0.1715], ["N", 0.6667, 0.8333, 0.1715], ["N", 0.5, 0.0, 0.1715], ["N", 0.6667, 0.3333, 0.1715], ["N", 0.8333, 0.6667, 0.1715], ["N", 0.8333, 0.1667, 0.1715], ["Ga", 0.0, 0.5, 0.2114], ["Ga", 0.1667, 0.8333, 0.2114], ["Ga", 0.0, 0.0, 0.2114], ["Ga", 0.1667, 0.3333, 0.2114], ["Ga", 0.3333, 0.6667, 0.2114], ["Ga", 0.3333, 0.1667, 0.2114], ["Ga", 0.5, 0.5, 0.2114], ["Ga", 0.6667, 0.8333, 0.2114], ["Ga", 0.5, 0.0, 0.2114], ["Ga", 0.6667, 0.3333, 0.2114], ["Ga", 0.8333, 0.6667, 0.2114], ["Ga", 0.8333, 0.1667, 0.2114], ["N", 0.1667, 0.6667, 0.2244], ["N", 0.3333, 1.0, 0.2244], ["N", 0.1667, 0.1667, 0.2244], ["N", 0.3333, 0.5, 0.2244], ["N", 0.5, 0.8333, 0.2244], ["N", 0.5, 0.3333, 0.2244], ["N", 0.6667, 0.6667, 0.2244], ["N", 0.8333, 1.0, 0.2244], ["N", 0.6667, 0.1667, 0.2244], ["N", 0.8333, 0.5, 0.2244], ["N", 0.0, 0.8333, 0.2244], ["N", 1.0, 0.3333, 0.2244], ["H", 0.3333, 1.0, 0.2451], ["H", 0.1667, 0.1667, 0.2451], ["H", 0.3333, 0.5, 0.2451], ["H", 0.5, 0.8333, 0.2451], ["H", 0.6667, 0.6667, 0.2451], ["H", 0.6667, 0.1667, 0.2451], ["H", 0.8333, 0.5, 0.2451], ["H", 0.0, 0.8333, 0.2451], ["H", 1.0, 0.3333, 0.2451], ["O", 0.71, 0.3189, 0.6052], ["O", 0.1429, 0.0984, 0.6476], ["O", 0.158, 0.4969, 0.9252], ["O", 0.6508, 0.469, 0.6484], ["O", 0.8415, 0.3582, 0.9197], ["O", 0.3681, 0.0725, 0.695], ["Al", 0.7072, 0.1728, 0.6271], ["O", 0.3481, 0.5914, 0.8709], ["O", 0.4575, 0.1277, 0.9133], ["O", 0.0364, 0.051, 0.9602], ["Al", 0.9717, 0.016, 0.9249], ["O", 0.742, 0.7869, 0.7894], ["Nb", 0.8728, 0.7467, 0.8029], ["O", 0.9056, 0.6846, 0.7702], ["O", 0.4955, 0.6265, 0.9178], ["Nb", 0.7223, 0.2926, 0.7388], ["Al", 0.1639, 0.6821, 0.6219], ["O", 0.3469, 0.3716, 0.6558], ["Al", 0.9575, 0.6808, 0.8876], ["Nb", 0.4467, 0.7699, 0.8541], ["Nb", 0.7966, 0.4819, 0.9401], ["O", 0.0969, 0.8454, 0.6688], ["O", 0.3642, 0.006, 0.8154], ["O", 0.4923, 0.6936, 0.6518], ["O", 0.3266, 0.368, 0.922], ["O", 0.5308, 0.0226, 0.6057], ["O", 0.5623, 0.1699, 0.6479], ["O", 0.8386, 0.3267, 0.6462], ["O", 0.0938, 0.7122, 0.7275], ["Nb", 0.4614, 0.1846, 0.7973], ["O", 0.9844, 0.5066, 0.9624], ["O", 0.8163, 0.6923, 0.8774], ["O", 0.1412, 0.8275, 0.6117], ["O", 0.9828, 0.0127, 0.8816], ["O", 0.3905, 0.912, 0.6489], ["O", 0.1377, 0.433, 0.8195], ["Nb", 0.6598, 0.6862, 0.939], ["Al", 0.0043, 0.6134, 0.7568], ["Al", 0.17, 0.109, 0.882], ["O", 0.8253, 0.1333, 0.6077], ["O", 0.6688, 0.812, 0.9642], ["O", 0.3386, 0.132, 0.6089], ["Al", 0.4198, 0.0607, 0.6265], ["O", 0.309, 0.6465, 0.9619], ["Nb", 0.23, 0.5917, 0.8037], ["O", 0.69, 0.5251, 0.9192], ["O", 0.8642, 0.6912, 0.7025], ["O", 0.9367, 0.589, 0.6556], ["Nb", 0.5334, 0.6597, 0.7823], ["Nb", 0.516, 0.0754, 0.6842], ["O", 0.1761, 0.6085, 0.6528], ["Al", 0.6031, 0.4773, 0.8324], ["O", 0.891, 0.4334, 0.7506], ["Nb", 0.5096, 0.5229, 0.6481], ["O", 0.5041, 0.5227, 0.6102], ["O", 0.8634, 0.89, 0.6501], ["Al", 0.2204, 0.2079, 0.945], ["O", 0.4205, 0.9167, 0.8671], ["Al", 0.3612, 0.9819, 0.8942], ["O", 0.1586, 0.0871, 0.9174], ["O", 0.7828, 0.5916, 0.8247], ["Nb", 0.0194, 0.4362, 0.6627], ["Nb", 0.675, 0.6096, 0.7184], ["O", 0.8599, 0.8733, 0.8352], ["Al", 0.3339, 0.5076, 0.9447], ["Nb", 0.5025, 0.8406, 0.6329], ["Nb", 0.215, 0.8769, 0.8386], ["O", 0.3355, 0.2207, 0.7872], ["Nb", 0.6522, 0.9332, 0.7326], ["O", 0.7537, 0.129, 0.7404], ["O", 0.0737, 0.3046, 0.6635], ["O", 0.7312, 0.8301, 0.7215], ["O", 0.9925, 0.4897, 0.6966], ["O", 0.2565, 0.73, 0.8336], ["O", 0.3396, 0.572, 0.776], ["O", 0.5337, 0.932, 0.7048], ["O", 0.3337, 0.7247, 0.6069], ["O", 0.7933, 0.6352, 0.9634], ["O", 0.6758, 0.0011, 0.6461], ["Al", 0.8078, 0.9732, 0.6237], ["O", 0.0905, 0.7502, 0.8662], ["O", 0.5381, 0.482, 0.8658], ["O", 0.1892, 0.3419, 0.9627], ["O", 0.4983, 0.0293, 0.964], ["O", 0.1131, 0.6274, 0.783], ["O", 0.5677, 0.5941, 0.75], ["O", 0.8227, 0.6326, 0.6064], ["O", 0.9823, 0.6374, 0.9197], ["O", 0.8721, 0.2191, 0.9654], ["O", 0.6495, 0.8421, 0.6067], ["O", 0.6486, 0.3254, 0.9611], ["O", 0.5553, 0.8399, 0.7628], ["O", 0.6293, 0.8351, 0.8684], ["Nb", 0.814, 0.8555, 0.8698], ["Nb", 0.9777, 0.326, 0.9366], ["O", 0.2538, 0.0183, 0.87], ["O", 0.5663, 0.5677, 0.6887], ["O", 0.0737, 0.8557, 0.816], ["O", 0.1651, 0.7986, 0.9646], ["O", 0.8161, 0.8475, 0.9197], ["Nb", 0.0197, 0.6878, 0.693], ["Al", 0.1798, 0.2713, 0.6414], ["Al", 0.4861, 0.1586, 0.9475], ["O", 0.5863, 0.2207, 0.7661], ["O", 0.0129, 0.5327, 0.608], ["O", 0.4919, 0.5326, 0.9636], ["O", 0.5631, 0.3085, 0.825], ["O", 0.3491, 0.1849, 0.9628], ["O", 0.9543, 0.9673, 0.6055], ["Nb", 0.3855, 0.4526, 0.8855], ["O", 0.6791, 0.4488, 0.7274], ["O", 0.4713, 0.7391, 0.8182], ["O", 0.9737, 0.179, 0.919], ["O", 0.5278, 0.5354, 0.8084], ["Nb", 0.8036, 0.489, 0.6289], ["Nb", 0.0349, 0.9179, 0.6395], ["Nb", 0.1726, 0.6841, 0.9387], ["O", 0.2536, 0.2836, 0.8712], ["O", 0.6648, 0.2311, 0.702], ["O", 0.2738, 0.8195, 0.9137], ["O", 0.1677, 0.3216, 0.6094]]}, "definitions": "The barrier for holes is the channel's valence edge less the insulator's, and that for electrons is the insulator's conduction edge less the channel's. By our own rule, the glass's valence edge passes over one filled level for every 20 anions, which in oxides usually puts it 0.2 to 0.7 eV under the highest, and with nitrogen can put it further. Its conduction edge passes over up to as many empty levels that are spread over fewer than ten atoms.", "run_times": ["r²SCAN and HSE06 on the channel's crystal (4 atoms): 11 s on 16 vCPUs (Intel Xeon).", "melt, quench and vibrations of the glass with PET-MAD, 6 runs (105 atoms): 887 to 981 s each on 4 vCPUs (Intel Xeon).", "r²SCAN relaxation of the glass in the DFT code, 6 runs (105 atoms): 125 to 718 s each on 16 vCPUs (AMD EPYC, Intel Xeon).", "levels of the glass in the DFT code, once with HSE06 and twice with dielectric-dependent PBE0, 6 runs (105 atoms): 216 to 379 s each on 16 vCPUs (AMD EPYC).", "melt and quench of the insulator on the channel with PET-MAD, 10 runs (289 atoms): 670 to 1,972 s each on 16 vCPUs (AMD EPYC, Intel Xeon).", "r²SCAN relaxation of the stack in the DFT code, 10 runs (379 atoms): 391 to 1,226 s each on 16 vCPUs (AMD EPYC, Intel Xeon)."]}